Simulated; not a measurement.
{"formula": "MgZr5In6", "space_group": "C2/m", "property": "Bader charges", "method": {"name": "r²SCAN, with Bader's analysis of the density", "program": "our DFT code", "known_error": "In our tests on over 100 crystals, our DFT code's and VASP's mean charges of an element differed by 0.01 e in the median, and by about 0.3 e at most, in perchlorates, where our DFT code's match a calculation with all the electrons."}, "notes": ["Sites are numbered by element in the order of the structure's list, and are given only where an element's atoms differ by 0.05 e or more.", "A Bader charge is not an oxidation state: in a salt it's usually smaller, and in an alloy it also counts how the atoms share the space.", "Our own script averages the atoms' charges, and gives any maximum of the density on a bond between two like atoms of a non-metal or metalloid to those atoms.", "Electrons between the atoms, as in an electride, count as an atom's unless the density has a maximum there."], "structure": {"cell": {"a": 15.319, "b": 6.277, "c": 5.452, "beta": 89.81}, "sites": [["Mg", "2a", 0, 0, 0], ["Zr", "2b", 0, 0.5, 0], ["Zr", "4i", 0.1648, 0, 0.3161], ["Zr", "4i", 0.3318, 0, 0.6672], ["In", "4h", 0, 0.2488, 0.5], ["In", "8j", 0.1654, 0.249, 0.8285]], "relaxed_in": "r²SCAN", "starting_structure": "a calculated one from the Alexandria database"}, "values": {"mean_charges_e": {"Mg": 1.46, "Zr": 0.86, "In": -0.96}, "charges_of_unlike_sites_e": {"Zr1": 0.88, "Zr2": 0.83, "Zr3": 0.89}, "mean_basin_volumes_Å3": {"Mg": 7.0, "Zr": 18.8, "In": 26.8}}, "ground_state": {"method": "r²SCAN", "program": "our DFT code", "energy_above_hull_meV_per_atom": 25, "magnetic_order": "none"}, "run_times": {"this_property": ["Our DFT code, r²SCAN single point with Bader charges (12 atoms, 336 k-points): 17 s on 16 vCPUs (AMD EPYC)."]}}